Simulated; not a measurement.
{"formula": "BaCu2SnSe4", "space_group": "Ama2", "property": "spin–orbit splittings at the band edges", "method": {"name": "r²SCAN with spin–orbit coupling", "program": "dft", "known_error": "In our tests on 11 semiconductors with no atom heavier than tellurium, r²SCAN's split-off energies were typically 5% under the measured ones (in Carrier and Wei, arXiv:cond-mat/0403409), while its gaps are usually too narrow, and its spin splittings have had only one test against measurement (Sakano et al., arXiv:1205.3005)."}, "notes": ["The bands, and so the gap, were made self-consistent with spin–orbit coupling, with no atom moved.", "Coordinates of k are in the reciprocal axes of the conventional cell.", "The remaining notes are on the crystal's structure and ground state.", "r²SCAN+rVV10 puts Cu's and Ag's filled d levels too high, so such a compound's gap is typically 0.6 to 1.1 eV too narrow, and can close."], "caution": "Some of these results are doubtful; see the notes after them.", "values": {"r²SCAN_gap_without_the_coupling_eV": 0.8, "r²SCAN_gap_with_the_coupling_eV": 0.8, "valence_top_at": "zone-boundary point k = (0, 1, 0)", "conduction_bottom_at": "Γ", "valence_spin_splitting_meV": 0, "valence_spin_splitting_coefficient_α_eV_Å": 0.08, "conduction_spin_splitting_meV": 0, "conduction_spin_splitting_coefficient_α_eV_Å": "under 0.05"}, "measured": ["Measured: band gap 1.72 eV (powder).", "Measured: band gap 1.72 eV (orthorhombic).", "Measured: optical gap 1.72 eV (roughly, at an unstated temperature)."], "structure": {"cell": {"a": 11.031, "b": 11.232, "c": 6.745}, "sites": [["Ba", "4a", 0, 0, 0], ["Cu", "8c", 0.1297, 0.2201, 0.404], ["Sn", "4b", 0.25, 0.3514, 0.9044], ["Se", "4b", 0.25, 0.062, 0.253], ["Se", "4b", 0.25, 0.3901, 0.2763], ["Se", "8c", 0.0693, 0.2443, 0.7461]], "relaxed_in": "r²SCAN+rVV10", "starting_structure": "a measured one from the Crystallography Open Database"}, "ground_state": {"method": "r²SCAN+rVV10", "program": "dft", "energy_above_hull_meV_per_atom": 4, "magnetic_order": "none"}, "notes_on_the_results": {"notes": ["r²SCAN's gap with the coupling, 0.80 eV, is well under HSE06's with spin–orbit coupling, 1.50, which can make the spin splittings many times too large.", "Without the coupling, neither edge is a threefold level that lies clear of the other bands, so no split-off energy is given.", "Spins at the valence edge: the band's two branches lie within 1 meV of each other. Near the zone-boundary point k = (0, 1, 0) they part by 2αk, with a linear coefficient α of 0.08 eV Å along [1 0 0], under 0.05 along [0 1 0], and next to nothing at right angles to both. The spins mix Rashba's pattern with Dresselhaus's. Their component along any one axis makes up at most 90% of their squared length, with each direction of k weighted by its splitting squared. Rashba's pattern makes up 80% of the spins' squared length, with the same weights.", "Spins at the conduction edge: the band's two branches lie within 1 meV of each other. Near Γ they have no splitting that is linear in k, or one with a coefficient under 0.05 eV Å. The fit gives about 0.046, which is too small to be resolved here."]}, "run_times": {"this_property": ["r²SCAN single point, 2 runs (16 atoms): 36 s (24 k-points) and 51 s (108 k-points) on 4 vCPUs (AMD EPYC).", "r²SCAN single point with band energies (16 atoms, 75 k-points, bands at 71 k-points): 38 s on 16 vCPUs (AMD EPYC).", "r²SCAN single point with band energies (16 atoms, 75 k-points, bands at 8 k-points): 49 s on 4 vCPUs (AMD EPYC).", "r²SCAN+SOC single point with band energies (16 atoms, 48 k-points, with a search for the band edges over many further k-points): 2.3 min on 16 vCPUs (AMD EPYC).", "Together these used 56 vCPU-minutes."]}}